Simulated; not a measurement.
{"formula": "Bi3IrS6", "space_group": "P2_1/m", "property": "refractive index and optical absorption", "method": {"name": "r²SCAN with spin–orbit coupling, by independent particles, with the shift that would give HSE06's gap without the coupling, and without excitons, local fields or phonons", "program": "dft", "known_error": "In our tests it missed 15 measured gaps of compounds of Tl, Pb or Bi by 0.4 eV on average, mostly too low, and eight refractive indices were 4% too high."}, "notes": ["Each transition is smeared by 0.1 eV, which limits how well an onset is placed.", "Local fields would lower the index and the absorption most for light polarised perpendicular to its layers. In our tests on four layered semiconductors, that index less the one within the layers was 0.2 to 0.6 too high, so a large birefringence may be half the real one, and a small one many times too small or of the wrong sign.", "The onsets share the error of HSE06's gap. In our tests on nine compounds of Pd, Pt or Ir without moments, none an oxide, fluoride or chloride, HSE06 missed the measured gap by 0.3 eV on average, either way.", "The remaining notes are on the crystal's structure and ground state.", "Without spin–orbit coupling, the gap in r²SCAN+rVV10 of a compound of Pb, Bi or Po can be far wider than the real one, as it is in PbTe and Bi₂Te₃.", "With spin–orbit coupling a gap in r²SCAN+rVV10 is usually too narrow, so it needn't be nearer the real one than the gap without."], "caution": "Some of these results are doubtful; see the notes after them.", "structure": {"cell": {"a": 9.532, "b": 3.801, "c": 13.475, "beta": 102.22}, "sites": [["Bi", "2e", 0.1186, 0.25, 0.1289], ["Bi", "2e", 0.3535, 0.25, 0.8883], ["Bi", "2e", 0.6385, 0.25, 0.4267], ["Ir", "2e", 0.0184, 0.25, 0.6138], ["S", "2e", 0.1158, 0.25, 0.4683], ["S", "2e", 0.4403, 0.25, 0.0931], ["S", "2e", 0.486, 0.25, 0.6886], ["S", "2e", 0.8448, 0.25, 0.0459], ["S", "2e", 0.8367, 0.25, 0.3177], ["S", "2e", 0.8725, 0.25, 0.7346]], "relaxed_in": "r²SCAN+rVV10", "starting_structure": "a calculated one from the Alexandria database"}, "values": {"refractive_index_at_long_wavelengths": 3.51, "electronic_permittivity": 12.4, "refractive_index_at_589_nm": 4.14, "refractive_index_at_589_nm_by_polarisation": {"at 8° from a": 3.9, "nearly perpendicular to the ab plane": 4.17, "along b": 4.34}, "birefringence_at_long_wavelengths": 0.255, "birefringence_at_589_nm": 0.435, "abbe_number": null, "onset_of_direct_absorption_at_1_per_μm_eV": 1.29, "onset_above_band_gap_eV": 0.13, "onset_of_direct_absorption_at_10_per_μm_eV": 1.67, "direct_absorption_at_589_nm_per_μm": 13, "efficiency_of_an_ideal_solar_cell_0.5_μm_thick_by_direct_absorption_percent": 28.5}, "ground_state": {"method": "r²SCAN+rVV10", "program": "dft", "energy_above_hull_meV_per_atom": 79, "magnetic_order": "none"}, "notes_on_the_results": {"notes": ["Every transition is moved up by 0.47 eV, which without the coupling would make the least direct gap 1.63 eV, as in HSE06. The coupling narrows r²SCAN's least direct gap by 0.33 eV, to 0.82 eV, which the shift makes 1.29 eV. It narrows r²SCAN's band gap by 0.22 eV, and the same change turns the 1.39 eV in HSE06 into 1.17 eV.", "The polarisations' onsets lie close together: their spread, from where one reaches 1 per μm to where all do, is 0.03 eV.", "Up to 8 eV, the mean ε₂, smoothed by 0.1 eV, has a peak of 14 at 3.5 eV.", "Light of 589 nm lies above the direct gap, so the index there is the real part of a complex one, which we haven't tested and which can change fast with the wavelength. The mean index rises by 0.3924 from 656 to 486 nm, for an Abbe number of 8.0, which doesn't count, since the crystal absorbs at or near those wavelengths.", "Sunlight (AM1.5G) offers 41.7 mA/cm² above the band gap of 1.17 eV, of which a film 500 nm thick on a mirror, with no reflection at its front, absorbs 35.7 by direct transitions. With only the radiative loss of a perfect absorber with that gap, a film's efficiency would be 28.5%.", "Without the coupling, by the same functional and shift, absorption would reach 1 per μm at 1.63 eV, which is 0.24 eV above its band gap of 1.39 eV; at 589 nm the absorption would be 10 per μm and the index 3.81; a film's efficiency would be 24.2%."]}, "run_times": {"this_property": ["r²SCAN single point (20 atoms, 24 k-points): 15 s on 4 vCPUs (AMD EPYC).", "r²SCAN single point (20 atoms, 84 k-points): 10 s on 16 vCPUs (AMD EPYC).", "r²SCAN single point with band energies, 3 runs (20 atoms, 48 k-points): from 15 s (bands at 45 k-points) to 21 s (bands at 75 k-points) on 16 vCPUs (AMD EPYC), summing to 56 s.", "HSE06 single point with band energies (20 atoms, 30 k-points, bands at 10 k-points): 40 s on 32 vCPUs (AMD EPYC).", "HSE06 single point (20 atoms, 30 k-points): 21 s on 32 vCPUs (AMD EPYC).", "r²SCAN+SOC single point with band energies (20 atoms, 30 k-points, with a search for the band edges over many further k-points): 45 s on 16 vCPUs (AMD EPYC).", "r²SCAN+SOC single point with independent-particle optics (20 atoms, 48 k-points, 384-point k-mesh for the optics, 392 bands): 9.0 min on 16 vCPUs (AMD EPYC).", "r²SCAN single point with independent-particle optics, 2 runs (20 atoms, 196 bands): 39 s (72 k-points, k·p interpolation between the k-points) and 66 s (48 k-points, 384-point k-mesh for the optics) on 16 vCPUs (AMD EPYC).", "Together these used 3.9 vCPU-hours."]}}